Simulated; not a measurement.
{"series": "β-hydride elimination, as the reaction changes (crystal: GaAs; face: (001)-β2(2×4); cover of the other sites: none; site: a threefold atom at the trench's edge and the dimer atom that it bears; other atom's group: nothing)", "what_changes": "the reaction", "about": "These values are gathered from the members' own records, and the series may have further members that aren't given here. A pair of members is compared in the methods that have both. The methods disagree on it if two put it in opposite orders, each by more than any stated margin, and it's otherwise too close to tell if one is within that margin. Signs are counted likewise. A percentage is null where the mean size is within the margin. Agreement between methods doesn't show that they're right.", "quantities": [{"quantity": "the barrier from the lowest earlier minimum on the surface to the saddle, in eV", "methods_and_checks": ["Plane-wave PAW DFT on slabs in the DFT code, with no zero-point terms. A learned potential proposed the structures, r²SCAN+rVV10 converged them, and any other method is a single point on those. Too few measurements were found to check this sort of step. Against 2 barriers to ethylene's leaving from ethyl groups on Si(001), with and without Ge, with zero-point terms added and the lowest of our mechanisms for each, r²SCAN+rVV10 was off by 0.06 eV on average (3% of their mean size), and too high in 1. On the same structures the error was 0.17 eV (9%) in HSE06-D3(BJ), 0.16 eV (8%) in rev-vdW-DF2, 0.59 eV (31%) in RPBE. Both references rest on desorption peaks with an assumed prefactor, and are uncertain by about 15%. RPBE has no dispersion term, so can put a state that dispersion binds, as it does a large adsorbed molecule, far too high. The methods' agreement is therefore also counted without it."], "members": [{"member": "C(CH₃)₃* → H* + CH₂C(CH₃)₂(g), at a threefold atom at the trench's edge and the dimer atom that it bears (Ga–C(CH₃)₃ and bare As)", "r²SCAN+rVV10": 1.4, "HSE06-D3(BJ)": 1.6, "rev-vdW-DF2": 1.19, "RPBE": 0.92}, {"member": "C₂H₅* → H* + C₂H₄(g), at a threefold atom at the trench's edge and the dimer atom that it bears (Ga–C₂H₅ and bare As)", "r²SCAN+rVV10": 1.48, "HSE06-D3(BJ)": 1.54, "rev-vdW-DF2": 1.52, "RPBE": 1.51}], "agreement": {"margin": 0.03, "all methods but RPBE": {"on_each_member's_sign": {"agree": 2, "disagree": 0}, "on_each_pair's_order": {"agree": 0, "disagree": 1}}, "all methods": {"on_each_member's_sign": {"agree": 2, "disagree": 0}, "on_each_pair's_order": {"agree": 0, "disagree": 1}}, "HSE06-D3(BJ) against r²SCAN+rVV10": {"on_each_member's_sign": {"agree": 2, "disagree": 0}, "on_each_pair's_order": {"agree": 0, "disagree": 1}, "mean_difference": 0.13, "mean_absolute_difference_as_percent_of_the_mean_size": 9.0, "mean_absolute_difference_in_changes_between_members_as_percent_of_their_mean_size": 175.0}, "rev-vdW-DF2 against r²SCAN+rVV10": {"on_each_member's_sign": {"agree": 2, "disagree": 0}, "on_each_pair's_order": {"agree": 1, "disagree": 0}, "mean_difference": -0.085, "mean_absolute_difference_as_percent_of_the_mean_size": 8.7, "mean_absolute_difference_in_changes_between_members_as_percent_of_their_mean_size": 312.5}, "RPBE against r²SCAN+rVV10": {"on_each_member's_sign": {"agree": 2, "disagree": 0}, "on_each_pair's_order": {"agree": 1, "disagree": 0}, "mean_difference": -0.225, "mean_absolute_difference_as_percent_of_the_mean_size": 17.7, "mean_absolute_difference_in_changes_between_members_as_percent_of_their_mean_size": 637.5}}}, {"quantity": "the largest rise on the whole way from the reactants to the products, any desorption included, in eV", "methods_and_checks": ["Plane-wave PAW DFT on slabs in the DFT code, with no zero-point terms. A learned potential proposed the structures, r²SCAN+rVV10 converged them, and any other method is a single point on those. Too few measurements were found to check this sort of step. Against 2 barriers to ethylene's leaving from ethyl groups on Si(001), with and without Ge, with zero-point terms added and the lowest of our mechanisms for each, r²SCAN+rVV10 was off by 0.06 eV on average (3% of their mean size), and too high in 1. On the same structures the error was 0.17 eV (9%) in HSE06-D3(BJ), 0.16 eV (8%) in rev-vdW-DF2, 0.59 eV (31%) in RPBE. Both references rest on desorption peaks with an assumed prefactor, and are uncertain by about 15%. RPBE has no dispersion term, so can put a state that dispersion binds, as it does a large adsorbed molecule, far too high. The methods' agreement is therefore also counted without it."], "members": [{"member": "C(CH₃)₃* → H* + CH₂C(CH₃)₂(g), at a threefold atom at the trench's edge and the dimer atom that it bears (Ga–C(CH₃)₃ and bare As)", "r²SCAN+rVV10": 1.4, "HSE06-D3(BJ)": 1.6, "rev-vdW-DF2": 1.24, "RPBE": 0.92}, {"member": "C₂H₅* → H* + C₂H₄(g), at a threefold atom at the trench's edge and the dimer atom that it bears (Ga–C₂H₅ and bare As)", "r²SCAN+rVV10": 1.64, "HSE06-D3(BJ)": 1.72, "rev-vdW-DF2": 1.52, "RPBE": 1.51}], "agreement": {"margin": 0.03, "all methods but RPBE": {"on_each_member's_sign": {"agree": 2, "disagree": 0}, "on_each_pair's_order": {"agree": 1, "disagree": 0}}, "all methods": {"on_each_member's_sign": {"agree": 2, "disagree": 0}, "on_each_pair's_order": {"agree": 1, "disagree": 0}}, "HSE06-D3(BJ) against r²SCAN+rVV10": {"on_each_member's_sign": {"agree": 2, "disagree": 0}, "on_each_pair's_order": {"agree": 1, "disagree": 0}, "mean_difference": 0.14, "mean_absolute_difference_as_percent_of_the_mean_size": 9.2, "mean_absolute_difference_in_changes_between_members_as_percent_of_their_mean_size": 50.0}, "rev-vdW-DF2 against r²SCAN+rVV10": {"on_each_member's_sign": {"agree": 2, "disagree": 0}, "on_each_pair's_order": {"agree": 1, "disagree": 0}, "mean_difference": -0.14, "mean_absolute_difference_as_percent_of_the_mean_size": 9.2, "mean_absolute_difference_in_changes_between_members_as_percent_of_their_mean_size": 16.7}, "RPBE against r²SCAN+rVV10": {"on_each_member's_sign": {"agree": 2, "disagree": 0}, "on_each_pair's_order": {"agree": 1, "disagree": 0}, "mean_difference": -0.305, "mean_absolute_difference_as_percent_of_the_mean_size": 20.1, "mean_absolute_difference_in_changes_between_members_as_percent_of_their_mean_size": 145.8}}}, {"quantity": "the reaction energy, in eV", "methods_and_checks": ["Plane-wave PAW DFT on slabs in the DFT code, with no zero-point terms. A learned potential proposed the structures, r²SCAN+rVV10 converged them, and any other method is a single point on those. Too few measurements were found to check this sort of step. Against 2 barriers to ethylene's leaving from ethyl groups on Si(001), with and without Ge, with zero-point terms added and the lowest of our mechanisms for each, r²SCAN+rVV10 was off by 0.06 eV on average (3% of their mean size), and too high in 1. On the same structures the error was 0.17 eV (9%) in HSE06-D3(BJ), 0.16 eV (8%) in rev-vdW-DF2, 0.59 eV (31%) in RPBE. Both references rest on desorption peaks with an assumed prefactor, and are uncertain by about 15%. RPBE has no dispersion term, so can put a state that dispersion binds, as it does a large adsorbed molecule, far too high. The methods' agreement is therefore also counted without it."], "members": [{"member": "C(CH₃)₃* → H* + CH₂C(CH₃)₂(g), at a threefold atom at the trench's edge and the dimer atom that it bears (Ga–C(CH₃)₃ and bare As)", "r²SCAN+rVV10": 1.35, "HSE06-D3(BJ)": 1.5, "rev-vdW-DF2": 1.24, "RPBE": 0.42}, {"member": "C₂H₅* → H* + C₂H₄(g), at a threefold atom at the trench's edge and the dimer atom that it bears (Ga–C₂H₅ and bare As)", "r²SCAN+rVV10": 1.64, "HSE06-D3(BJ)": 1.72, "rev-vdW-DF2": 1.44, "RPBE": 1.05}], "agreement": {"margin": 0.03, "all methods but RPBE": {"on_each_member's_sign": {"agree": 2, "disagree": 0}, "on_each_pair's_order": {"agree": 1, "disagree": 0}}, "all methods": {"on_each_member's_sign": {"agree": 2, "disagree": 0}, "on_each_pair's_order": {"agree": 1, "disagree": 0}}, "HSE06-D3(BJ) against r²SCAN+rVV10": {"on_each_member's_sign": {"agree": 2, "disagree": 0}, "on_each_pair's_order": {"agree": 1, "disagree": 0}, "mean_difference": 0.115, "mean_absolute_difference_as_percent_of_the_mean_size": 7.7, "mean_absolute_difference_in_changes_between_members_as_percent_of_their_mean_size": 24.1}, "rev-vdW-DF2 against r²SCAN+rVV10": {"on_each_member's_sign": {"agree": 2, "disagree": 0}, "on_each_pair's_order": {"agree": 1, "disagree": 0}, "mean_difference": -0.155, "mean_absolute_difference_as_percent_of_the_mean_size": 10.4, "mean_absolute_difference_in_changes_between_members_as_percent_of_their_mean_size": 31.0}, "RPBE against r²SCAN+rVV10": {"on_each_member's_sign": {"agree": 2, "disagree": 0}, "on_each_pair's_order": {"agree": 1, "disagree": 0}, "mean_difference": -0.76, "mean_absolute_difference_as_percent_of_the_mean_size": 50.8, "mean_absolute_difference_in_changes_between_members_as_percent_of_their_mean_size": 117.2}}}]}